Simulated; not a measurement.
{"formula": "K4Be3O5", "space_group": "C2/c", "property": "phonon spectrum", "method": {"name": "harmonic phonons by finite displacements in r²SCAN", "program": "The DFT code for the forces and phonopy 4.13 for the interpolation, with our own scripts for the force constants and sums", "known_error": "In our tests of r²SCAN on insulators without moments, the highest optical frequency at Γ, without any longitudinal shift, was typically 1.3% from the measured one (91 crystals) and the entropy at 298 K 1.2% (62), with nine in ten within about 6 and 4%, but one soft polar mode was 30% too low."}, "notes": ["The force constants are from frozen waves at 6 distinct wavevectors, on a superlattice that is at least 12 Å across.", "The LO–TO splitting is from Born charges and ε∞ found by perturbation theory with r²SCAN.", "The optical frequencies at Γ are without the shift of the longitudinal modes.", "The sums over the modes are given whether or not the crystal survives to each temperature, and leave out anharmonicity and thermal expansion.", "An instability between the calculated wavevectors could be missed, as could a weak one to a uniform strain.", "The Debye temperature is that of a Debye spectrum with the same mean frequency, and can lie far from the usual one, which rests on the sound waves.", "The dispersion's lines are in the reciprocal axes of the conventional cell, and run from Γ up to the wave that doubles the primitive cell. A point with * is interpolated, which is least sure for the lowest branches, and can make a real mode imaginary. At ζ = 0 the longitudinal modes have their shift for that direction.", "Wavevectors q are in the reciprocal axes of the conventional cell.", "The remaining notes are on the crystal's structure and ground state.", "The gap in r²SCAN is typically 20 to 30% too narrow, by our tests."], "structure": {"cell": {"a": 10.28, "b": 7.214, "c": 10.733, "beta": 118.1}, "sites": [["K", "8f", 0.1659, 0.107, 0.0937], ["K", "8f", 0.1726, 0.4203, 0.5767], ["Be", "4e", 0, 0.2314, 0.25], ["Be", "4e", 0, 0.5197, 0.25], ["Be", "4e", 0, 0.8096, 0.25], ["O", "4e", 0, 0.021, 0.25], ["O", "8f", 0.052, 0.324, 0.8783], ["O", "8f", 0.1274, 0.3609, 0.2672]], "relaxed_in": "r²SCAN", "starting_structure": "a calculated one from the Materials Project"}, "values": {"has_imaginary_modes": false, "highest_frequency_cm-1": 1204, "optical_frequencies_at_gamma_cm-1": [66, 70, 75, 82, 83, 86, 91, 96, 97, 102, 114, 120, 120, 121, 134, 142, 145, 149, 151, 159, 163, 170, 174, 177, 178, 180, 183, 192, 195, 206, 206, 211, 213, 257, 259, 299, 302, 312, 320, 443, 450, 468, 471, 496, 497, 544, 545, 556, 560, 561, 563, 626, 627, 642, 654, 679, 681, 750, 755, 778, 778, 909, 936, 936, 953, 1051, 1052, 1142, 1145], "highest_longitudinal_frequency_at_gamma_cm-1": 1204, "frequencies_at_zone_boundary_cm-1": {"q = (0, 0, 1/2)": [41, 41, 48, 48, 72, 72, 83, 83, 89, 89, 106, 106, 107, 107, 123, 123, 125, 125, 148, 148, 152, 152, 159, 159, 164, 164, 178, 178, 180, 180, 191, 191, 206, 206, 243, 243, 258, 258, 301, 301, 324, 324, 452, 452, 464, 464, 498, 498, 545, 545, 558, 558, 562, 562, 626, 626, 655, 655, 680, 680, 753, 753, 778, 778, 935, 935, 959, 959, 1052, 1052, 1144, 1144], "q = (1/2, 1/2, 0)": [50, 61, 69, 73, 78, 86, 86, 93, 101, 104, 106, 107, 119, 124, 125, 126, 132, 135, 142, 144, 154, 158, 158, 166, 167, 176, 177, 181, 185, 187, 193, 202, 209, 219, 262, 272, 310, 311, 322, 324, 325, 335, 344, 348, 440, 443, 451, 452, 547, 550, 565, 574, 614, 616, 631, 631, 641, 647, 653, 662, 749, 751, 814, 833, 918, 932, 952, 962, 1073, 1074, 1137, 1159], "q = (1/2, 1/2, 1/2)": [53, 64, 65, 73, 82, 89, 89, 95, 95, 97, 107, 111, 114, 121, 129, 129, 132, 137, 139, 149, 155, 157, 162, 163, 170, 171, 173, 177, 184, 193, 198, 199, 211, 215, 267, 268, 310, 311, 324, 324, 329, 330, 346, 347, 442, 445, 449, 450, 549, 549, 568, 568, 614, 616, 631, 633, 644, 645, 655, 660, 750, 750, 824, 825, 921, 937, 952, 953, 1072, 1075, 1145, 1152], "q = (1, 0, 0)": [54, 55, 57, 62, 66, 76, 84, 87, 101, 104, 105, 110, 117, 118, 120, 121, 129, 132, 139, 141, 142, 156, 156, 158, 170, 171, 174, 176, 179, 187, 193, 195, 198, 199, 211, 215, 281, 296, 298, 304, 315, 320, 446, 448, 452, 461, 495, 508, 535, 535, 558, 559, 561, 566, 636, 639, 647, 651, 682, 682, 748, 751, 779, 787, 918, 920, 967, 972, 1057, 1068, 1147, 1153], "q = (1, 0, 1/2)": [60, 60, 64, 64, 76, 76, 83, 83, 89, 89, 110, 110, 117, 117, 118, 118, 130, 130, 139, 139, 157, 157, 162, 162, 164, 164, 179, 179, 182, 182, 187, 187, 193, 193, 228, 228, 284, 284, 298, 298, 316, 316, 448, 448, 455, 455, 502, 502, 535, 535, 558, 558, 564, 564, 641, 641, 646, 646, 682, 682, 750, 750, 782, 782, 924, 924, 965, 965, 1063, 1063, 1150, 1150]}, "dispersion_cm-1": {"(ζ, 0, 0)": {"ζ = 0": [0, 0, 0, 67, 70, 75, 82, 86, 88, 91, 96, 97, 102, 114, 120, 120, 121, 142, 144, 145, 149, 151, 159, 163, 170, 174, 178, 179, 181, 183, 195, 195, 206, 211, 213, 257, 259, 262, 302, 309, 312, 324, 443, 450, 468, 473, 496, 497, 544, 545, 556, 560, 561, 563, 627, 639, 648, 654, 679, 681, 750, 755, 778, 779, 911, 936, 953, 985, 1051, 1052, 1142, 1145], "ζ = 1/2*": [46, 50, 55, 65, 71, 74, 80, 84, 91, 98, 100, 110, 114, 118, 124, 126, 130, 132, 134, 139, 145, 155, 157, 157, 166, 167, 174, 177, 178, 184, 188, 188, 196, 210, 218, 247, 271, 284, 301, 304, 313, 321, 444, 454, 459, 462, 496, 503, 539, 540, 558, 558, 560, 565, 632, 639, 647, 652, 681, 681, 751, 751, 779, 782, 915, 934, 954, 979, 1055, 1059, 1145, 1149], "ζ = 1": [54, 55, 57, 62, 66, 76, 84, 87, 101, 104, 105, 110, 117, 118, 120, 121, 129, 132, 139, 141, 142, 156, 156, 158, 170, 171, 174, 176, 179, 187, 193, 195, 198, 199, 211, 215, 281, 296, 298, 304, 315, 320, 446, 448, 452, 461, 495, 508, 535, 535, 558, 559, 561, 566, 636, 639, 647, 651, 682, 682, 748, 751, 779, 787, 918, 920, 967, 972, 1057, 1068, 1147, 1153]}, "(0, ζ, 0)": {"ζ = 0": [0, 0, 0, 66, 70, 82, 83, 86, 86, 91, 96, 98, 102, 114, 120, 121, 121, 134, 142, 145, 149, 151, 159, 167, 170, 174, 177, 178, 181, 192, 195, 205, 206, 206, 213, 224, 258, 259, 299, 302, 312, 320, 443, 450, 468, 471, 496, 498, 544, 545, 556, 560, 563, 583, 626, 627, 642, 654, 679, 681, 750, 755, 778, 872, 909, 936, 936, 953, 1051, 1052, 1142, 1204], "ζ = 1/2*": [48, 56, 62, 76, 78, 84, 92, 94, 98, 100, 105, 111, 119, 125, 126, 127, 133, 136, 144, 150, 153, 154, 165, 165, 167, 172, 175, 183, 183, 187, 196, 200, 208, 209, 263, 275, 309, 309, 322, 324, 325, 334, 344, 355, 439, 444, 446, 451, 547, 548, 564, 573, 615, 620, 629, 632, 641, 648, 652, 662, 749, 751, 814, 846, 913, 937, 950, 954, 1072, 1074, 1135, 1173], "ζ = 1": [54, 55, 57, 62, 66, 76, 84, 87, 101, 104, 105, 110, 117, 118, 120, 121, 129, 132, 139, 141, 142, 156, 156, 158, 170, 171, 174, 176, 179, 187, 193, 195, 198, 199, 211, 215, 281, 296, 298, 304, 315, 320, 446, 448, 452, 461, 495, 508, 535, 535, 558, 559, 561, 566, 636, 639, 647, 651, 682, 682, 748, 751, 779, 787, 918, 920, 967, 972, 1057, 1068, 1147, 1153]}, "(0, 0, ζ)": {"ζ = 0": [0, 0, 0, 66, 70, 75, 82, 86, 91, 92, 96, 97, 102, 114, 120, 120, 121, 140, 142, 145, 149, 151, 163, 170, 174, 176, 178, 178, 181, 183, 195, 197, 206, 211, 213, 252, 257, 259, 300, 302, 312, 332, 444, 450, 468, 472, 496, 497, 544, 545, 556, 560, 561, 563, 626, 627, 654, 655, 679, 681, 750, 755, 778, 779, 933, 936, 953, 965, 1051, 1052, 1142, 1145], "ζ = 1/4*": [24, 24, 48, 54, 68, 73, 78, 85, 90, 91, 97, 104, 111, 111, 118, 121, 124, 134, 143, 149, 151, 151, 159, 167, 170, 171, 176, 178, 183, 183, 191, 192, 201, 210, 231, 250, 257, 259, 300, 302, 316, 330, 447, 452, 466, 469, 497, 498, 544, 545, 557, 560, 562, 563, 626, 627, 654, 655, 680, 681, 751, 754, 778, 778, 934, 936, 955, 963, 1051, 1052, 1143, 1145], "ζ = 1/2": [41, 41, 48, 48, 72, 72, 83, 83, 89, 89, 106, 106, 107, 107, 123, 123, 125, 125, 148, 148, 152, 152, 159, 159, 164, 164, 178, 178, 180, 180, 191, 191, 206, 206, 243, 243, 258, 258, 301, 301, 324, 324, 452, 452, 464, 464, 498, 498, 545, 545, 558, 558, 562, 562, 626, 626, 655, 655, 680, 680, 753, 753, 778, 778, 935, 935, 959, 959, 1052, 1052, 1144, 1144]}}, "density_of_states": {"bin_width_cm-1": 100, "percent_of_modes": [13, 31, 8, 7, 7, 7, 9, 4, 2, 6, 3, 3, 0]}, "mean_frequency_cm-1": 390, "mean_frequency_by_element_cm-1": {"K": 137, "Be": 700, "O": 407}, "debye_temperature_of_the_mean_frequency_K": 749, "widest_gap_cm-1": 66, "branch_groups": [{"branches": 42, "range_cm-1": [0, 335], "kinetic_energy_percent": {"K": 57, "O": 37}}, {"branches": 6, "range_cm-1": [344, 508], "kinetic_energy_percent": {"O": 85, "Be": 15}}, {"branches": 2, "range_cm-1": [535, 550], "kinetic_energy_percent": {"Be": 85, "O": 15}}, {"branches": 10, "range_cm-1": [556, 682], "kinetic_energy_percent": {"Be": 53, "O": 46}}, {"branches": 2, "range_cm-1": [748, 755], "kinetic_energy_percent": {"O": 92}}, {"branches": 2, "range_cm-1": [778, 872], "kinetic_energy_percent": {"Be": 76, "O": 24}}, {"branches": 4, "range_cm-1": [909, 985], "kinetic_energy_percent": {"Be": 74, "O": 26}}, {"branches": 2, "range_cm-1": [1051, 1076], "kinetic_energy_percent": {"Be": 90, "O": 10}}, {"branches": 2, "range_cm-1": [1135, 1204], "kinetic_energy_percent": {"Be": 66, "O": 34}}], "zero_point_energy_meV_per_atom": 72.6, "vibrational_free_energy_meV_per_atom": {"50 K": 72, "100 K": 70, "200 K": 58, "298 K": 39, "600 K": -55, "1000 K": -234}, "vibrational_entropy_J_per_K_mol_atoms": {"50 K": 2.2, "100 K": 7.0, "200 K": 15.6, "298 K": 22.2, "600 K": 36.6, "1000 K": 48.5}, "isochoric_heat_capacity_J_per_K_mol_atoms": {"50 K": 4.5, "100 K": 9.7, "200 K": 15.1, "298 K": 18.2, "600 K": 22.5, "1000 K": 23.9}, "isochoric_specific_heat_at_298_K_J_per_g_K": 0.831, "mean_on_site_force_constant_N_per_m": {"K": 51, "Be": 303, "O": 223}, "rms_displacement_along_one_axis_at_298_K_Å": {"K": 0.133, "Be": 0.101, "O": 0.126}, "rms_displacement_along_one_axis_at_0_K_Å": {"K": 0.061, "Be": 0.063, "O": 0.067}, "rms_displacement_by_axis_at_298_K_Å": {"K": {"a": 0.128, "b": 0.137, "c": 0.128}, "Be": {"a": 0.105, "b": 0.078, "c": 0.115}, "O": {"a": 0.124, "b": 0.09, "c": 0.15}}}, "ground_state": {"method": "r²SCAN", "program": "dft", "energy_above_hull_meV_per_atom": 0, "magnetic_order": "none"}, "notes_on_the_results": {"notes": ["The zone's boundary is listed only where a wave doubles the cell. The softest mode there has 74% of its kinetic energy on K and 20% on O. K moves furthest."]}, "run_times": {"this_property": ["r²SCAN single point (24 atoms, 4×4×4 k-mesh): 22 s on 4 vCPUs (AMD EPYC).", "r²SCAN single point, 170 runs: from 7 s (24 atoms, 4×4×4 k-mesh) to 41 s (48 atoms, 32 k-points) on 16 vCPUs, summing to 63 min.", "r²SCAN DFPT permittivity and Born charges with their ground state (24 atoms, 40 k-points, further k-points of its own for the field's response): 30 s on 4 vCPUs (Intel Xeon 6975P-C).", "phonopy, phonon spectrum and thermal properties from given force constants (24 atoms): 9 s on 4 vCPUs (AMD EPYC).", "phonopy, phonon density of states from given force constants (24 atoms): 4 s on 4 vCPUs (AMD EPYC).", "phonopy, phonon dispersion from given force constants (24 atoms): 2 s on 4 vCPUs (AMD EPYC).", "Together these used 17 vCPU-hours."]}}